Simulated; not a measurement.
{"formula": "ScPd2Al", "space_group": "P6_3/mmc", "property": "optical response and colour of a metal", "method": {"name": "r²SCAN", "program": "dft", "known_error": "In our tests on 21 metals, its reflectance near 633 nm missed the measured one by 4 percentage points in the median, but by 19 to 28 in copper, TiN and AuAl₂, and in an earlier test by 38 in VN."}, "notes": ["The spectrum is that of independent particles, without local fields or spin–orbit coupling. The free electrons' damping isn't calculated, but taken as 0.1 eV. The transitions between bands are smeared by 0.1 eV, and their lifetimes, which would smooth peaks and dips, are left out.", "A reflectance is a flat surface's at normal incidence, and the colour is that of its mirror reflection in daylight. They and ε are means over polarisations. The film is free-standing and has that mean ε, and the sunlight is AM1.5G. The sphere is far smaller than the wavelength, and a value for a range is a mean over photon energy. The dip is the lowest clear local minimum from 390 to 750 nm, and its place is only rough.", "The lowest plasmon is taken as the first energy at which ε₁ rises through zero with an ε₂ under 2, or under 5 if that zero is sharp. The strongest peak of energy loss can lie far higher. Over 8 eV ε₁ often grazes zero, so the plasmon can be many eV wide, and another zero could have counted. Its energy hasn't been tested against measurement."], "values": {"unscreened_plasma_energy_of_free_electrons_eV": 5.04, "least_unscreened_plasma_energy_over_polarisations_eV": 4.15, "polarisation_of_plasmon_and_onset": "across c", "lowest_plasmon_eV": 12.5, "interband_onset_eV": null, "reflectance_percent": {"450 nm": 45, "550 nm": 34, "633 nm": 49, "650 nm": 53}, "permittivity_at_633_nm": {"ε1": -1.8, "ε2": 7.2}, "dip_in_reflectance": {"wavelength_nm": 560, "reflectance_percent": 34}, "interband_ε2": {"0.5 eV": 92, "0.75 eV": 33, "1 eV": 19, "1.25 eV": 17, "1.5 eV": 11, "2 eV": 6.7, "3 eV": 13, "5 eV": 5.6}, "plasmonic_quality_−ε1/ε2_at_633_nm": 0.25, "colour_CIELAB": {"L*": 68, "a*": 11, "b*": -8, "C*": 13}, "sunlight_absorbed_by_an_opaque_piece_percent": 40, "daylight_through_a_10_nm_film_percent": 45, "width_of_hyperbolic_range_eV": 0.0, "absorption_of_a_small_sphere_in_water_um2_per_um3": {"400 to 700 nm": 21, "700 to 1350 nm": 6.0}, "mean_interband_ε2_from_800_to_2500_nm": 28}, "structure": {"cell": {"a": 4.262, "c": 8.634}, "sites": [["Sc", "2c", "1/3", "2/3", 0.25], ["Pd", "4f", "1/3", "2/3", 0.585], ["Al", "2a", 0, 0, 0]], "relaxed_in": "r²SCAN", "starting_structure": "a calculated one from the Alexandria database"}, "ground_state": {"method": "r²SCAN", "program": "dft", "energy_above_hull_meV_per_atom": 41, "magnetic_order": "none"}, "notes_on_the_results": {"notes": ["The free electrons' plasma energy is 5.04 eV (5.4 across c and 4.1 along c). The plasmon is given for light polarised across c, where the crystal conducts best. That polarisation's ε₁ first rises through zero at 2.17 eV, but with an ε₂ of 6.1 that is too damped to count as a plasmon. The lowest zero that is sharp, or has little loss, is the plasmon at 12.50 eV.", "Up to 8 eV, the mean ε₂ of the transitions between bands has a local peak of 14 at 2.7 eV. For light polarised across c, the ε₂ of the transitions between bands is already over 1 at 0.3 eV, the lowest energy that is looked at, so no onset is given. A clear window, in which it stays under 1 just above the plasmon, is looked for only where the plasmon lies under 5 eV.", "At 633 nm, by axis, ε is −4.4 + 5.7i across c and 3.3 + 10i along c. Depending on the polarisation, it reflects 55% across c and 38% along c, a contrast of 17 points.", "Between 0.5 and 5 eV, a small sphere of it in water absorbs with its most prominent peak at 2.01 eV, where its cross-section for each volume is 30 μm² per μm³ and ε is −3.2 + 5.7i for the polarisation that absorbs most. By 5 eV that cross-section has risen further, to 91. The sphere's plasmon needs ε₁ near −3.5 and a small ε₂.", "From 2.91 eV to 3.34 eV, ε₁ is negative for one polarisation and positive for another, and that is the widest of several such stretches. But to count as hyperbolic it has to be larger in size than ε₂ in both, and no such range is 0.05 eV wide. Within that stretch it comes nearest at 3.16 eV, where ε is 2.0 + 11i across c and −2.2 + 12i along c.", "The remaining notes are on the crystal's structure and ground state.", "The crystal lies 41 meV per atom above another structure of this formula, one from the Materials Project in space group Fm-3m."]}, "run_times": {"this_property": ["r²SCAN single point with independent-particle optics (8 atoms, 500 k-points, 123 bands, k·p interpolation between the k-points): 68 s on 4 vCPUs (AMD EPYC)."]}}